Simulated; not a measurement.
{"series": "Loss of NHMe from Si(NHMe)Z3 as a radical, in the gas", "what_changes": "the ligand Z, which stays", "about": "These values are gathered from the members' own records, and the series may have further members that aren't given here. A pair of members is compared in the methods that have both. The methods disagree on it if two put it in opposite orders, each by more than any stated margin, and it's otherwise too close to tell if one is within that margin. Signs are counted likewise. A percentage is null where the mean size is within the margin. Agreement between methods doesn't show that they're right.", "quantities": [{"quantity": "the reaction's enthalpy at 298 K, in kJ/mol", "methods_and_checks": ["Single points, in Gaussian bases, on PBE0-D3(BJ) structures, with shared vibrational and spin–orbit terms. CCSD(T) is in a triple-zeta basis, with MP2's correction to quadruple zeta. A member may never have been made. The check that follows covers only the members that are marked as within it. On 36 measured main-group bond enthalpies (nearly all to H, halogens or alkyls, and none of them to Ga or In), ωB97M-V is off by a mean of 10 kJ/mol (3.1%), and passes the marks that were set beforehand."], "members": [{"member": "SiH3(NHMe) (Z = H)", "ωB97M-V": 402.6, "PBE0-D3(BJ)": 379.7, "r²SCAN-D4": 365.6, "ωB97M(2)": 404.7, "CCSD(T)": 398.0}, {"member": "SiMe3(NHMe) (Z = Me)", "ωB97M-V": 429.8, "PBE0-D3(BJ)": 401.4, "r²SCAN-D4": 389.5, "ωB97M(2)": 429.7, "CCSD(T)": 424.1}, {"member": "SiF3(NHMe) (Z = F)", "ωB97M-V": 472.5, "PBE0-D3(BJ)": 446.9, "r²SCAN-D4": 434.5, "ωB97M(2)": 470.2, "CCSD(T)": 470.7}, {"member": "SiCl3(NHMe) (Z = Cl)", "ωB97M-V": 437.8, "PBE0-D3(BJ)": 411.6, "r²SCAN-D4": 397.5, "ωB97M(2)": 441.0, "CCSD(T)": 435.9}, {"member": "Si(NHMe)4 (Z = NHMe, methylamido)", "ωB97M-V": 451.7, "PBE0-D3(BJ)": 421.1, "r²SCAN-D4": 408.1, "ωB97M(2)": 451.0, "CCSD(T)": 446.8}, {"member": "Si(NHMe)(NMe2)3 (Z = NMe2, dimethylamido)", "ωB97M-V": 445.4, "PBE0-D3(BJ)": 414.7, "r²SCAN-D4": 399.0, "ωB97M(2)": 442.8, "CCSD(T)": 438.5}, {"member": "Si(NHMe)(OMe)3 (Z = OMe, methoxo)", "ωB97M-V": 460.0, "PBE0-D3(BJ)": 431.6, "r²SCAN-D4": 417.3, "ωB97M(2)": 457.8, "CCSD(T)": 455.7}], "agreement": {"margin": 4.0, "all methods": {"on_each_member's_sign": {"agree": 7, "disagree": 0}, "on_each_pair's_order": {"agree": 20, "disagree": 0, "too_close_to_tell": 1}}, "PBE0-D3(BJ) against ωB97M-V": {"on_each_member's_sign": {"agree": 7, "disagree": 0}, "on_each_pair's_order": {"agree": 20, "disagree": 0, "too_close_to_tell": 1}, "mean_difference": -27.5, "mean_absolute_difference_as_percent_of_the_mean_size": 6.2, "mean_absolute_difference_in_changes_between_members_as_percent_of_their_mean_size": 12.5}, "r²SCAN-D4 against ωB97M-V": {"on_each_member's_sign": {"agree": 7, "disagree": 0}, "on_each_pair's_order": {"agree": 20, "disagree": 0, "too_close_to_tell": 1}, "mean_difference": -41.2, "mean_absolute_difference_as_percent_of_the_mean_size": 9.3, "mean_absolute_difference_in_changes_between_members_as_percent_of_their_mean_size": 14.7}, "ωB97M(2) against ωB97M-V": {"on_each_member's_sign": {"agree": 7, "disagree": 0}, "on_each_pair's_order": {"agree": 20, "disagree": 0, "too_close_to_tell": 1}, "mean_difference": -0.371, "mean_absolute_difference_as_percent_of_the_mean_size": 0.4, "mean_absolute_difference_in_changes_between_members_as_percent_of_their_mean_size": 10.0}, "CCSD(T) against ωB97M-V": {"on_each_member's_sign": {"agree": 7, "disagree": 0}, "on_each_pair's_order": {"agree": 20, "disagree": 0, "too_close_to_tell": 1}, "mean_difference": -4.3, "mean_absolute_difference_as_percent_of_the_mean_size": 1.0, "mean_absolute_difference_in_changes_between_members_as_percent_of_their_mean_size": 8.3}}}, {"quantity": "the length of the bond that breaks, in Å", "methods_and_checks": ["Relaxed in PBE0-D3(BJ), in the DFT code. On 33 measured gas-phase bond lengths, PBE0-D3(BJ) is off by a mean of 0.009 Å (0.5%), and passes the marks that were set beforehand."], "members": [{"member": "SiH3(NHMe) (Z = H)", "PBE0-D3(BJ)": 1.716}, {"member": "SiMe3(NHMe) (Z = Me)", "PBE0-D3(BJ)": 1.729}, {"member": "SiF3(NHMe) (Z = F)", "PBE0-D3(BJ)": 1.669}, {"member": "SiCl3(NHMe) (Z = Cl)", "PBE0-D3(BJ)": 1.68}, {"member": "Si(NHMe)4 (Z = NHMe, methylamido)", "PBE0-D3(BJ)": 1.717}, {"member": "Si(NHMe)(NMe2)3 (Z = NMe2, dimethylamido)", "PBE0-D3(BJ)": 1.715}, {"member": "Si(NHMe)(OMe)3 (Z = OMe, methoxo)", "PBE0-D3(BJ)": 1.693}]}]}